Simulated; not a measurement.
{"formula": "Cs3Fe2Cl9", "space_group": "P-3m1", "property": "electronic permittivity and Born charges", "method": {"name": "HSE06 perturbation theory, with the ions held, on the structure from r²SCAN+U+rVV10 (U = 2.5 eV on Fe), in its magnetic order", "program": "dft", "known_error": "In our tests of HSE06 on 15 magnetic insulators, beside four in which it gave no value or didn't finish, the electronic permittivity was typically 6% from the measured one, and no crystal's mean error was much over 10%, except in two compounds of Eu, whose values were 20 and 51% too high."}, "notes": ["The indices and the reflectance, at normal incidence, hold well below the gap and above the vibrations, and the polarisability is by Clausius and Mossotti's relation. A single permittivity is a mean over directions, and the single index and the reflectance follow from the mean electronic permittivity. The principal indices are listed lowest first, and the birefringence is their spread.", "Tensors have x along a and y in the plane of a and b, and a Born tensor is that of the atom at its site's listed position, with a row for each direction of the field. An element's sites are numbered in the structure's order.", "The remaining notes are on the crystal's structure and ground state.", "A real form can lie above another if it is made at high pressure or temperature. DFT can also misrank two forms, as r²SCAN puts rutile above anatase, and hcp Co above bcc.", "In our tests on five chlorides and bromides, the gap in r²SCAN with a U was up to 1.5 eV too narrow.", "r²SCAN+U+rVV10 can choose the wrong magnetic order, or give one to a crystal that really has none."], "caution": "Some of these results are doubtful; see the notes after them.", "structure": {"cell": {"a": 7.1, "c": 8.819}, "sites": [["Cs", "1a", 0, 0, 0], ["Cs", "2d", "1/3", "2/3", 0.3394], ["Fe", "2d", "1/3", "2/3", 0.8194], ["Cl", "3e", 0.5, 0, 0], ["Cl", "6i", 0.1747, 0.8253, 0.684]], "relaxed_in": "r²SCAN+U+rVV10 (U = 2.5 eV on Fe)", "starting_structure": "a calculated one from the Materials Project"}, "values": {"electronic_permittivity": 3.38, "refractive_index": 1.84, "principal_refractive_indices": [1.805, 1.856, 1.856], "birefringence": 0.05, "reflectance_below_the_gap": 0.087, "electronic_polarisability_Å3_per_formula_unit": 40.7, "electronic_permittivity_tensor": [[3.44, 0, 0], [0, 3.44, 0], [0, 0, 3.26]], "born_charges_e": [{"site": "Cs1", "mean": 1.32, "tensor": [[1.48, 0, 0], [0, 1.48, 0], [0, 0, 1.0]]}, {"site": "Cs2", "mean": 1.35, "tensor": [[1.28, 0, 0], [0, 1.28, 0], [0, 0, 1.5]]}, {"site": "Fe", "mean": 3.44, "tensor": [[3.63, 0, 0], [0, 3.63, 0], [0, 0, 3.07]]}, {"site": "Cl1", "mean": -1.47, "tensor": [[-0.77, 0, 0], [0, -2.36, -1.13], [0, -0.82, -1.28]]}, {"site": "Cl2", "mean": -1.08, "tensor": [[-1.26, 0.27, -0.29], [0.27, -0.94, 0.16], [-0.39, 0.23, -1.05]]}]}, "ground_state": {"method": "r²SCAN+U+rVV10", "program": "dft", "energy_above_hull_meV_per_atom": 29, "magnetic_order": "antiferromagnetic"}, "notes_on_the_results": {"notes": ["The structure's stability wasn't tested in HSE06. In r²SCAN+U+rVV10 a vibration at Γ is imaginary, at 74i cm⁻¹.", "The remaining notes are on the crystal's structure and ground state.", "The crystal lies 29 meV per atom above another structure of this formula, a measured one (COD 4031468) in space group P6_3/mmc."]}, "run_times": {"this_property": ["HSE06 single point (14 atoms, 18 k-points, spin-polarised): 39 s on 16 vCPUs (Intel Xeon).", "HSE06 DFPT permittivity and Born charges with their ground state (14 atoms, 18 k-points, further k-points of its own for the field's response, spin-polarised): 2.5 min on 32 vCPUs (AMD EPYC).", "Together these used 92 vCPU-minutes."]}}